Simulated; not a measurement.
{"formula": "VFePt6", "space_group": "P4/mmm", "property": "magnetic ground state among collinear orders", "method": {"name": "r²SCAN", "program": "dft", "known_error": "On metals of V to Ni other than oxides and halides in our tests, it told rightly whether a magnet has a net moment or is an antiferromagnet in 82 of 96, made strong magnets' net moments 14% too large on average, and gave moments to 13 of 22 that have no magnetic order. Its competing phases and elements may have used any of our builds. Put on one zero, their energies agreed within 0.13 meV per atom in nine of ten, but about one magnetic run in fifty ended in another state."}, "notes": ["The moments are spins alone, and a site's is that within a sphere whose radius is about 0.4 of its atom's shortest bond.", "A label such as Pt1 counts that element's sites, in the structure's order.", "The values with spin–orbit coupling rest on a further run, with no atom moved and the spins started along c. All the others leave it out.", "The polarisation is averaged over about 0.1 eV.", "Moments that are too large can reverse the polarisation's sign, as they do in iron.", "In our tests r²SCAN made most magnetic metals' net moments too large, a few by over half. A weak moment can be several times too large, and even a large one may not be real."], "caution": "Some of these results are doubtful; see the notes after them.", "structure": {"cell": {"a": 3.89, "c": 7.784}, "sites": [["V", "1a", 0, 0, 0], ["Fe", "1b", 0, 0, 0.5], ["Pt", "1c", 0.5, 0.5, 0], ["Pt", "1d", 0.5, 0.5, 0.5], ["Pt", "4i", 0, 0.5, 0.2491]], "relaxed_in": "r²SCAN", "starting_structure": "a calculated one from the Alexandria database"}, "values": {"magnetic_order": "ferromagnetic", "kind_of_order_is_decided_in_this_method": true, "net_moment_μB_per_formula_unit": 6.16, "magnetisation_T": 0.61, "site_moments_μB": {"V": 1.49, "Fe": 3.61, "Pt1": 0.1, "Pt2": 0.29, "Pt3": 0.18}, "spin_polarisation_at_fermi_level_percent": 3, "with_spin_orbit": {"sizes_of_spin_moments_μB": {"V": 1.51, "Fe": 3.59, "Pt": {"from": 0.12, "to": 0.31}}, "net_spin_moment_μB_per_formula_unit": 6.26}, "without_it_on_the_same_k_points": {"sizes_of_spin_moments_μB": {"V": 1.51, "Fe": 3.6, "Pt": {"from": 0.14, "to": 0.33}}, "net_spin_moment_μB_per_formula_unit": 6.4}, "list_of_orders": [{"order": "parallel spins", "energy_meV_per_magnetic_atom": 0}, {"order": "spins opposed in none of the V–V pairs at 3.89 Å, none of the Fe–Fe pairs at 3.89 Å and half of the Fe–V pairs at 3.89 Å", "energy_meV_per_magnetic_atom": 28}, {"order": "Fe opposed to V (spins opposed in none of the V–V pairs at 3.89 Å, none of the Fe–Fe pairs at 3.89 Å and all of the Fe–V pairs at 3.89 Å)", "energy_meV_per_magnetic_atom": 29}, {"order": "spins opposed in all of the V–V pairs at 3.89 Å, all of the Fe–Fe pairs at 3.89 Å and none of the Fe–V pairs at 3.89 Å", "energy_meV_per_magnetic_atom": 41}]}, "ground_state": {"method": "r²SCAN", "program": "dft", "energy_above_hull_meV_per_atom": 0}, "notes_on_the_results": {"notes": ["By their coarse meshes of k-points, the list's energies can be several meV off.", "This is the lowest state found from 11 collinear starts. The list's distances and energies, per V or Fe atom, are from rougher runs with fewer k-points, on the structure relaxed from parallel spins. With the two compared states relaxed and with the full k-points, the best other state lies 23 meV per V or Fe atom higher. The list leaves out further states, from +30 up."]}}